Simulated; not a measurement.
{"formula": "C5H3CdN5O2", "space_group": "P2_1/c", "property": "Bader charges", "method": {"name": "r²SCAN+rVV10, with Bader's analysis of the density", "program": "our DFT code", "known_error": "In our tests on over 100 crystals, our DFT code's and VASP's mean charges of an element differed by 0.01 e in the median, and by about 0.3 e at most, in perchlorates, where our DFT code's match a calculation with all the electrons."}, "notes": ["Sites are numbered by element in the order of the structure's list, and are given only where an element's atoms differ by 0.05 e or more.", "A Bader charge is not an oxidation state: in a salt it's usually smaller, and in an alloy it also counts how the atoms share the space.", "Our own script averages the atoms' charges, and gives any maximum of the density on a bond between two like atoms of a non-metal or metalloid to those atoms.", "The remaining notes are on the crystal's structure and ground state.", "r²SCAN makes azides too stable beside N₂. So an azide can seem stable though the real one would release energy by giving off N₂.", "The gap in r²SCAN+rVV10 is typically 20 to 30% too narrow, by our tests."], "values": {"mean_charges_e": {"Cd": 1.36, "C": 0.8, "O": -1.24, "N": -0.65, "H": 0.13}, "charges_of_unlike_sites_e": {"C1": 1.76, "C2": 0.55, "C3": 0.59, "C4": 0.56, "C5": 0.55, "N1": -0.42, "N2": -0.22, "N3": -1.31, "N4": -0.06, "N5": -1.25}, "mean_basin_volumes_Å3": {"Cd": 15.1, "C": 8.4, "O": 15.4, "N": 14.9, "H": 6.0}}, "structure": {"cell": {"a": 11.519, "b": 10.016, "c": 6.467, "beta": 99.39}, "sites": [["Cd", "4e", 0.0823, 0.1348, 0.1465], ["C", "4e", 0.1104, 0.6676, 0.7584], ["C", "4e", 0.235, 0.6237, 0.7553], ["C", "4e", 0.3302, 0.7091, 0.815], ["C", "4e", 0.3612, 0.0408, 0.1885], ["C", "4e", 0.4555, 0.5448, 0.7515], ["O", "4e", 0.0279, 0.5855, 0.6955], ["O", "4e", 0.097, 0.7166, 0.322], ["N", "4e", 0.1589, 0.194, 0.4897], ["N", "4e", 0.2079, 0.1083, 0.6017], ["N", "4e", 0.2514, 0, 0.19], ["N", "4e", 0.2556, 0.0256, 0.7053], ["N", "4e", 0.4406, 0.6699, 0.8135], ["H", "4e", 0.3149, 0.6891, 0.3602], ["H", "4e", 0.3744, 0.1419, 0.1368], ["H", "4e", 0.4547, 0.0118, 0.7481]], "relaxed_in": "r²SCAN+rVV10", "starting_structure": "a measured one from the Crystallography Open Database"}, "ground_state": {"method": "r²SCAN+rVV10", "program": "our DFT code", "energy_above_hull_meV_per_atom": 284, "magnetic_order": "none"}, "run_times": {"this_property": ["Our DFT code, r²SCAN+rVV10 single point with Bader charges (64 atoms, 60 k-points): 53 s on 16 vCPUs (AMD EPYC)."]}}